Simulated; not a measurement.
{"formula": "ZnSnSbAs", "space_group": "Cc", "property": "doping limits", "method": {"name": "r²SCAN+rVV10 supercells of the charged native defects, at one k-point, corrected for their size, and set against HSE06's band edges", "program": "VASP 6.6.1, with our DFT code for the band edges and the permittivity, and pydefect 0.10.1 for the correction", "known_error": "Where two crystals' limits differed by 0.75 eV or more, the one with the lower value had reached the higher measured carrier density in 26 of 26 p-type pairs, mostly against three oxides, and 36 of 47 n-type ones, and in wide gaps the limits can be too hopeful by 0.7 eV or more."}, "notes": ["A limit is the Fermi level at which the first of these native defects costs nothing, and says nothing of whether a dopant dissolves or is shallow.", "The remaining notes are on the crystal's structure and ground state.", "The ground state's two gaps alone don't show whether spin–orbit coupling has inverted the bands.", "With spin–orbit coupling a gap in r²SCAN+rVV10 is usually too narrow, unless the bands are inverted, so it needn't be nearer the real one than the gap without."], "caution": "Some of these results are doubtful; see the notes after them.", "structure": {"cell": {"a": 8.575, "b": 8.574, "c": 7.418, "beta": 125.18}, "sites": [["Zn", "4a", 0, 0.1393, 0], ["Sn", "4a", 0.025, 0.3851, 0.5], ["Sb", "4a", 0.1249, 0.1114, 0.7507], ["As", "4a", 0.1498, 0.3632, 0.2494]], "relaxed_in": "r²SCAN+rVV10", "starting_structure": "a calculated one from the Open Quantum Materials Database"}, "values": {"host_band_gap_eV": 0.51, "p_type_limit_above_valence_band_eV": -0.42, "n_type_limit_below_conduction_band_eV": -0.09, "growth_for_these_limits": "the best for each doping"}, "ground_state": {"method": "r²SCAN+rVV10", "program": "our DFT code", "energy_above_hull_meV_per_atom": 12, "magnetic_order": "none"}, "notes_on_the_results": {"notes": ["The limits are from vacancies of Zn, Sn, Sb and As; interstitial Zn, Sn, Sb and As; the antisites As on Zn, As on Sn, Sb on Zn, Sb on Sn, Zn on As, Zn on Sb, Sn on Zn, Zn on Sn, Sn on As and Sn on Sb. Net charges are in brackets, with any spin. With its electrons paired, each is taken at its usual charges, or, if it has none, at growing charges of both signs, up to one that is too great for it, and beyond 4 only as far as its ions' full charges lead. Unpaired electrons are tried where one of those states has a level for them. A listed state needn't be the defect's stable one anywhere in the gap, and at a high charge may include carriers that the host traps beside it. The supercell has 48 atoms, and its images lie 11.3 Å apart. There, at one mean-value k-point, away from Γ, VASP relaxed 118 defect structures with PBEsol, and then, with r²SCAN+rVV10, each defect's best at each charge that it held. A relaxation stops, often at its first step in the second functional, once it is predicted to gain under 4 meV more in the first or 8 meV in the second, and that gain is counted. One that runs out of steps may have up to 50 meV left. The size correction (after Kumagai and Oba) uses a static permittivity of 14.4 to 17.0 by axis, from our DFT code's perturbation theory with r²SCAN. That functional gives this crystal a direct gap of only 0.19 eV, so the permittivity is a rough one, from a coarse k-mesh that avoids the points of high symmetry.", "Aligned by the mean electrostatic potential, HSE06's valence-band top lies 0.14 eV below r²SCAN+rVV10's, and its conduction-band bottom 0.20 eV above r²SCAN+rVV10's, whose gap is 0.17 eV with the supercell's settings. These values leave out spin–orbit coupling, which narrows the ground state's gap by 0.11 eV. The chemical potentials are bounded by the crystal's competing phases, calculated in our DFT code with r²SCAN+rVV10 at 0 K. Any lower form of its own formula is ignored. These energies put the crystal 12 meV per atom above its competing phases of other formulas, which is within the functional's error, so it is taken as level with them, which narrows the chemical potentials' range or fixes them.", "p-type limit: −0.42 eV, counted from the valence-band top into the gap, and so inside the band. Only with the Fermi level there would Sn on Zn (2+) cost nothing. This is with chemical potentials, counted from the elements at 0 K, of −0.08 eV for Zn, −0.16 eV for Sn, −0.04 eV for Sb and −0.38 eV for As, in equilibrium with solid ZnSnAs₂ from the Materials Project, solid ZnSnSb₂ from the Materials Project, solid Zn₃As₂ from the Materials Project and solid ZnSb₂ (structure by analogy). The limit depends on how stable solid ZnSb₂ really is, for which only a predicted structure was used.", "In that growth, with the Fermi level at the valence-band top, the formation energies, in the order in which the donors would pin it, are 0.83 eV for Sn on Zn (2+), 0.56 eV for Sb on Sn (+), 2.13 eV for Sb on Zn (3+), 1.49 eV for interstitial Zn (2+), 2.64 eV for As on Zn (3+), 1.85 eV for Sb on Zn (2+, spin 1/2), 2.14 eV for As on Zn (2+, spin 1/2), 3.27 eV for Zn on As (3+), 1.09 eV for As on Sn (+), 3.29 eV for interstitial Sb (3+), 4.40 eV for interstitial Sn (4+), 3.37 eV for interstitial As (3+), 2.38 eV for interstitial Sn (2+), 3.72 eV for the Sb vacancy (3+), 2.88 eV for interstitial As (2+, spin 1/2), 1.49 eV for Zn on As (+), 1.50 eV for Sn on Zn (+, spin 1/2), 1.55 eV for interstitial Zn (+, spin 1/2), 3.10 eV for interstitial Sb (2+, spin 1/2), 1.70 eV for Zn on Sb (+), 1.87 eV for the Sb vacancy (+), 1.89 eV for Sb on Zn (+), 1.97 eV for As on Zn (+), 2.00 eV for the As vacancy (+), 2.45 eV for interstitial As (+), 2.83 eV for interstitial Sb (+) and 3.09 eV for interstitial Sn (+, spin 1/2). Where a defect costs more at a greater charge, by these energies it never takes that charge with the Fermi level in the gap. Sn on Zn (2+) has 2 As at 2.65 Å and 2 Sb at 2.82 Å, where Zn had 2 As at 2.46 Å and 2 Sb at 2.63 Å.", "n-type limit: −0.09 eV, counted from the conduction-band bottom into the gap, and so inside the band. Only with the Fermi level there would Zn on Sn (2−) cost nothing. By HSE06's edges that is too near the edge to tell whether n-type doping is hindered. This is with chemical potentials, counted from the elements at 0 K, of −0.31 eV for Zn, −0.02 eV for Sn, 0.00 eV for Sb and −0.33 eV for As, in equilibrium with elemental Sb, solid ZnSnAs₂ from the Materials Project, solid ZnSnSb₂ from the Materials Project and solid SnSb from the Materials Project.", "In that growth, with the Fermi level at the conduction-band bottom, the formation energies, in the order in which the acceptors would pin it, are 0.19 eV for Zn on Sn (2−), 0.77 eV for the Zn vacancy (2−), 0.41 eV for Sn on Sb (−), 0.62 eV for Sn on As (−), 2.73 eV for the Sn vacancy (4−), 2.23 eV for the As vacancy (3−), 0.75 eV for Zn on Sn (−, spin 1/2), 2.34 eV for the Sb vacancy (3−), 2.34 eV for the Sn vacancy (3−, spin 1/2), 1.91 eV for the As vacancy (2−, spin 1/2), 1.92 eV for the Sb vacancy (2−, spin 1/2), 2.96 eV for Zn on Sb (3−), 2.01 eV for Zn on Sb (2−, spin 1/2), 3.18 eV for Zn on As (3−), 1.13 eV for the As vacancy (−), 2.31 eV for Zn on As (2−, spin 1/2), 3.85 eV for interstitial Sb (3−), 1.34 eV for the Zn vacancy (−, spin 1/2), 1.38 eV for the Sb vacancy (−), 3.41 eV for interstitial Sb (2−, spin 1/2), 1.73 eV for Zn on As (−), 1.76 eV for Zn on Sb (−), 5.75 eV for interstitial As (3−), 2.62 eV for interstitial As (−) and 3.22 eV for interstitial Sb (−). Where a defect costs more at a greater charge, by these energies it never takes that charge with the Fermi level in the gap. Zn on Sn (2−) has 2 As at 2.45 Å and 2 Sb at 2.64 Å, where Sn had 2 As at 2.63 Å and 2 Sb at 2.81 Å.", "The As vacancy (3+), the As vacancy (2+), the Sb vacancy (2+), interstitial Sn (3+), Zn on As (5+), Zn on As (2+), Zn on As (4+), Zn on Sb (3+) and Zn on Sb (2+) are left out, since each doesn't hold that charge here, and takes electrons from the valence band or from distant atoms. Interstitial As (2−) is left out, since it doesn't hold that charge here, and gives electrons to the conduction band or to distant atoms. Whether a defect holds a charge was tested only in PBEsol or r²SCAN, so a state that is left out might be held with the Fermi level between r²SCAN's band edge and HSE06's. Both limits lie beyond r²SCAN's own band edges, so such a state could pin the Fermi level sooner. A hole or an electron in a wide orbital that is made of a band's own states is taken to move with that band's edge from r²SCAN to HSE06. The formation energies above include that change, which is 0.29 eV for the As vacancy (+), 0.29 eV for the Sb vacancy (3+), 0.29 eV for interstitial Sn (4+), 0.20 eV for interstitial Sn (+, spin 1/2), 0.29 eV for Zn on As (3+), 0.20 eV for Sn on Zn (+, spin 1/2), 0.20 eV for the As vacancy (2−, spin 1/2), 0.14 eV for the Zn vacancy (−, spin 1/2), 0.79 eV for interstitial As (3−), 0.39 eV for Zn on As (3−), 0.20 eV for Zn on As (2−, spin 1/2), 0.39 eV for Zn on Sb (3−) and 0.14 eV for Zn on Sn (−, spin 1/2).", "The remaining notes are on the crystal's structure and ground state.", "In r²SCAN+rVV10, a gap as narrow as this crystal's is often half the real one, or less."]}, "run_times": {"this_property": ["Our DFT code, r²SCAN single point, 2 runs (8 atoms): 11 s (45 k-points) and 29 s (180 k-points) on 4 vCPUs (AMD EPYC).", "Our DFT code, r²SCAN single point with band energies (8 atoms, 5×5×5 k-mesh, bands at 194 k-points): 17 s on 16 vCPUs (AMD EPYC).", "Our DFT code, r²SCAN single point with band energies, 2 runs (8 atoms, 5×5×5 k-mesh): 19 s (bands at 5 k-points) and 26 s (bands at 20 k-points) on 4 vCPUs (AMD EPYC).", "Our DFT code, HSE06 single point with band energies, 2 runs (8 atoms, 75 k-points): 2.2 min (bands at 3 k-points) and 3.0 min (bands at 5 k-points) on 16 vCPUs (AMD EPYC).", "Our DFT code, r²SCAN single point with band energies (8 atoms, 75 k-points, bands at 4 k-points): 13 s on 4 vCPUs (AMD EPYC).", "Our DFT code, r²SCAN DFPT permittivity and Born charges with their ground state (8 atoms, 36 k-points): 1.9 min on 16 vCPUs (AMD EPYC).", "Our DFT code, r²SCAN DFPT Γ-point phonons with their ground state (8 atoms, 36 k-points): 28 s on 16 vCPUs (AMD EPYC).", "pydefect, finite-size charge corrections, 172 runs: 1 to 4 s each on 4 vCPUs, summing to 5.7 min.", "Its runs, timed or not, include those on the perfect crystal, and any on an element, but not those behind its hull of competing phases."]}}